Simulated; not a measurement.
{"formula": "BiMgVO5", "space_group": "P2_1/c", "property": "point defect", "of": {"defect": "Bi on Mg's site"}, "method": {"name": "DD-RSH-CAM supercell at one k-point, with the atoms held where r²SCAN left them after a search in PBEsol, and corrected for its size", "program": "VASP 6.6.1, with our DFT code for the band gap and the permittivities, and pydefect 0.10.1 for the correction"}, "notes": ["Charges from +3 to −1 were calculated, in a supercell of 96 atoms whose images lie 10.4 Å apart. There, at one mean-value k-point, away from Γ, VASP relaxed 18 defect structures with PBEsol, and then, with r²SCAN, the best at each charge that the defect held. A relaxation stops, often at its first step in the second functional, once it is predicted to gain under 4 meV more in the first or 8 meV in the second, and that gain is counted. One that runs out of steps may have up to 50 meV left. The size correction (after Kumagai and Oba) uses a static permittivity of 9 to 22 by axis.", "Only the nearest neighbours are listed, so longer bonds may be left out.", "The remaining notes are on the crystal's structure and ground state.", "With spin–orbit coupling a gap in r²SCAN is usually too narrow, so it needn't be nearer the real one than the gap without."], "caution": "Some of these results are doubtful; see the notes after them.", "structure": {"cell": {"a": 5.31, "b": 11.605, "c": 7.847, "beta": 113.03}, "sites": [["Bi", "4e", 0.0656, 0.0947, 0.1796], ["Mg", "4e", 0.4491, 0.079, 0.8236], ["V", "4e", 0.1897, 0.6492, 0.9732], ["O", "4e", 0.1493, 0.1729, 0.6311], ["O", "4e", 0.2373, 0.0261, 0.9837], ["O", "4e", 0.2569, 0.5731, 0.1741], ["O", "4e", 0.2958, 0.5699, 0.8261], ["O", "4e", 0.3261, 0.7145, 0.5155]], "relaxed_in": "r²SCAN", "starting_structure": "a calculated one from the Materials Project"}, "values": {"host_band_gap_eV": 5.64, "stable_charges": null, "transition_levels": [{"charges": "+3/+1", "above_valence_band_eV": null, "below_conduction_band_eV": null}, {"charges": "+1/0", "above_valence_band_eV": 3.8, "below_conduction_band_eV": 1.84}]}, "ground_state": {"method": "r²SCAN", "program": "our DFT code", "energy_above_hull_meV_per_atom": 0, "magnetic_order": "none"}, "notes_on_the_results": {"notes": ["VASP then ran DD-RSH-CAM on five of the defect's structures and on the perfect cell, with the atoms held. Those are the states that were stable in r²SCAN or might become so, and the hybrid hasn't tested any other charge. The valence-band top is the perfect cell's highest level, moved by r²SCAN's step from its k-point to the true top, and the gap of 5.6 eV is DD-RSH-CAM's by our DFT code. These values leave out spin–orbit coupling, which narrows the ground state's gap by 0.11 eV. DD-RSH-CAM's share of exact exchange falls from 100% at short range to 24% at long range, which is the inverse of the crystal's electronic permittivity, and is half way between at 0.4 Å. Where a band edge is made of d levels whose shell isn't full, DD-RSH-CAM's gap can be far too wide: by 1 to 3 eV in the monoxides from MnO to NiO (Liu et al., 2020, J. Phys.: Condens. Matter 32, 015502). In our tests it is 0.7 eV too wide in TiO₂, whose shell is empty, and in LiCoO₂, whose cobalt has no moment, it is 6.5 eV where HSE06 gives 4.2.", "The study in r²SCAN has these doubts. At a charge of +3, but for the move of the valence-band top to HSE06's, holes are bound hardly more deeply than in the perfect crystal, if at all, and may lie on the host. So that charge isn't counted. Whether a charge more positive than +1 is stable isn't known, since that turns on an energy that this method can't give. The hybrid ran only on its structures, so a level beside a charge of +3 isn't settled here either.", "As the Fermi level rises through the gap, the defect's charge seems to go from +3 to +1, then 0. (+3/+1) isn't settled, and came out 1.60 eV above the valence-band top and 4.04 eV below the conduction-band bottom. It takes more than one electron at once (negative U), and there the charge +2 lies 0.20 eV higher. (+1/0) lies 3.80 eV above the valence-band top and 1.84 eV below the conduction-band bottom. No negative state was found to be stable in the gap.", "Counting from the valence-band top, the study from r²SCAN's energies, in HSE06's gap of 4.4 eV, has (+3/+1) at 0.92 eV; (+1/0) at 4.14 eV. That puts (+3/+1) 3.48 eV and (+1/0) 0.26 eV below HSE06's conduction-band bottom. Not all of that study's levels are settled.", "At a charge of +3, it has 6 O at 2.08 to 2.13 Å, where Mg had 6 O at 2.03 to 2.14 Å. At a charge of +1, it has 6 O at 2.24 to 2.39 Å, where Mg had 6 O at 2.03 to 2.14 Å. At a charge of 0, with one unpaired electron and 94% of the atoms' spin on one V, it has 6 O at 2.25 to 2.37 Å, where Mg had 6 O at 2.03 to 2.14 Å.", "At a charge of 0, DD-RSH-CAM leaves a force of 3.9 eV/Å, net of any in the perfect cell, on an atom, so that state might gain up to some tenths of an eV by relaxing.", "The remaining notes are on the crystal's structure and ground state.", "Learned potentials relaxed some other structures of this formula and put them higher, and DFT didn't calculate them, so one may still be lower.", "The ground state's band edges weren't searched for again with spin–orbit coupling, so its gap with that may be too wide.", "Without spin–orbit coupling, a wide gap in r²SCAN of an oxide of Bi is typically within about 10% of the measured edge of absorption."], "on_the_method": {"known_error": "This sort of defect wasn't checked systematically, but donors' levels deeper than 0.1 eV were 0.4 eV from measured ones on average, and anion vacancies' 0.2 eV."}}, "run_times": {"this_property": ["Our DFT code, r²SCAN DFPT permittivity and Born charges with their ground state (32 atoms, 24 k-points, further k-points of its own for the field's response): 29 s on 16 vCPUs (AMD EPYC).", "Our DFT code, RPA@r²SCAN dielectric matrix at one q-point with its ground state (32 atoms, 2 k-points, 1,857 empty bands, 150 eV screening cutoff): 80 s on 16 vCPUs (AMD EPYC).", "Our DFT code, DD-RSH-CAM single point (32 atoms, 12 k-points): 2.3 min on 16 vCPUs (AMD EPYC).", "Our DFT code, DD-RSH-CAM's screened stand-in single point with band energies (32 atoms, 12 k-points, bands at 5 k-points): 4.0 min on 16 vCPUs (AMD EPYC).", "Our DFT code, r²SCAN single point (32 atoms, 24 k-points): 20 s on 4 vCPUs (AMD EPYC).", "Our DFT code, HSE06 single point with band energies (32 atoms, 12 k-points, bands at 5 k-points): 3.6 min on 16 vCPUs (AMD EPYC).", "Our DFT code, r²SCAN single point with band energies (32 atoms, 48 k-points, bands at 4 k-points): 12 s on 16 vCPUs (AMD EPYC).", "Our DFT code, r²SCAN DFPT Γ-point phonons, permittivity and Born charges with their ground state (32 atoms, 24 k-points, further k-points of its own for the field's response): 99 s on 16 vCPUs (AMD EPYC).", "pydefect, finite-size charge corrections, 24 runs: 2 to 6 s each on 4 vCPUs, summing to 59 s.", "Its runs, timed or not, include those on the perfect crystal, and the semilocal search for the defect's structures."]}}